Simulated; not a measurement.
{"formula": "Zr3CoNi", "space_group": "C2/m", "property": "orbital make-up of the electronic states", "method": {"name": "r²SCAN, with Löwdin's projections of the states", "program": "our DFT code", "known_error": "In our tests on 61 crystals, our DFT code and VASP agreed within 0.05 eV on a centre and 1 point on a share nine times in ten, but another choice of orbitals often changes a share by 10 to 60% of itself, and typically moves a centre by 0.1 eV, or by 0.3 for an early metal's d and 0.7 for a metal's p."}, "notes": ["Our DFT code projects the states on free atoms' orbitals, made orthogonal by Löwdin's method, and our own script averages over energy, so counts and shares are approximate.", "A shell's centre is the mean energy of the middle 80% of its filled states, over all its element's atoms, and its marks are the means around their 10% and 90% points. Its count includes its share of the bonds, so a formally empty shell has one too.", "Energies are from the Fermi level, and states are counted down to −12 eV, or −17 for Zr 4d. A shell may have gaps between its marks, so its centre is a mean and needn't be a level. Weight in a distant band can pull a mark far out, and the centre too.", "Densities of states are of both spins, and are converged to about 5%, except beside narrow peaks and in dips. Those at the Fermi level are averaged over about 0.1 eV, so beside a steep edge they take in its tail.", "The rest of the states lies in shells that aren't named, such as most elements' outer s, or in no orbital, as between the atoms. Most metals' empty p shells aren't projected on, so their neighbours' counts and shares take in part of that weight.", "The remaining notes are on the crystal's structure and ground state.", "r²SCAN puts the magnetic metals Cr, Fe and Co too low in energy beside many of their compounds, so one that has been made can seem unstable, most of all where that element is among its competing phases."], "caution": "The crystal's structure or ground state is in some doubt; see the notes after the results.", "structure": {"cell": {"a": 9.143, "b": 5.551, "c": 7.769, "beta": 115.55}, "sites": [["Zr", "4i", 0.0065, 0, 0.2586], ["Zr", "4i", 0.3013, 0, 0.1357], ["Zr", "4i", 0.3027, 0, 0.6706], ["Co", "4g", 0, 0.2667, 0], ["Ni", "4h", 0, 0.2932, 0.5]], "relaxed_in": "r²SCAN", "starting_structure": "a calculated one from the Alexandria database"}, "values": {"filled_shells": {"Zr 4d": {"electrons_per_atom": 3.1, "centre_eV": -1.99, "lower_mark_eV": -3.8, "upper_mark_eV": -0.3}, "Co 3d": {"electrons_per_atom": 7.9, "centre_eV": -2.08, "lower_mark_eV": -3.1, "upper_mark_eV": -1.0}, "Ni 3d": {"electrons_per_atom": 8.8, "centre_eV": -2.47, "lower_mark_eV": -3.4, "upper_mark_eV": -1.3}}, "states_at_the_fermi_level_per_eV_per_atom": 0.82, "mean_states_per_eV_per_atom_in_ranges_from_the_fermi_level": {"−1.5 to 0 eV": 0.96, "−0.3 to 0 eV": 0.88, "0 to 0.3 eV": 0.98, "0 to 1.5 eV": 1.1}, "shares_at_the_fermi_level_percent": {"Zr 4d": 61, "Co 3d": 12, "Ni 3d": 9, "the rest": 17}, "states_at_the_fermi_level_per_eV_per_atom_of_its_element": {"Zr 4d": 0.84, "Co 3d": 0.51, "Ni 3d": 0.38}}, "ground_state": {"method": "r²SCAN", "program": "our DFT code", "energy_above_hull_meV_per_atom": 120, "magnetic_order": "none"}, "notes_on_the_results": {"notes": ["Within 1.5 eV of the Fermi level the density of states, per eV and atom and averaged over about 0.1 eV, is highest (1.51) at +0.60 eV. Within 1.5 eV of the Fermi level it is lowest (0.77) at −1.15 eV.", "The remaining notes are on the crystal's structure and ground state.", "Started from a learned potential's guess instead, DFT relaxes the crystal into another form, with space group C2/m and 18.07 Å³ per atom, which is 7 meV per atom lower, and which the energy above the hull doesn't count."]}, "run_times": {"this_property": ["Our DFT code, r²SCAN single point with density of states (10 atoms, 8×8×8 k-mesh, 15×15×15 k-mesh for the density of states): 2.2 min on 16 vCPUs (Intel Xeon)."]}}